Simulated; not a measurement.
{"formula": "Na2LaAcSe4", "space_group": "P2/m", "property": "electric field gradients and quadrupole couplings", "method": {"name": "r²SCAN+rVV10", "program": "dft", "known_error": "In our tests on 74 crystals, 83 quadrupole couplings of various elements lay typically 10% from the measured ones, and within 25% four times in five, though small ones can be far off."}, "notes": ["The gradients are for atoms at rest. Vzz is the tensor's principal value of largest size. A coupling is the size of eQVzz/h, for the isotope's tabulated quadrupole moment Q (Stone, IAEA, INDC(NDS)-0833, 2021). A site's number counts its element's sites in the structure's order.", "We haven't compared a gradient at Ac with measurement, so the known error doesn't cover it.", "The values leave out spin–orbit coupling.", "The remaining notes are on the crystal's structure and ground state.", "The gap in r²SCAN+rVV10 is typically 20 to 30% too narrow, by our tests."], "values": {"sites": {"Na1": {"Vzz_1e21_V_per_m2": 0.071, "asymmetry": 0.74, "Vzz_axis": "at 48° to its shortest bond (to Se)", "isotope": "23Na", "quadrupole_coupling_size_MHz": 0.18, "highest_NQR_line_MHz": 0.098}, "Na2": {"Vzz_1e21_V_per_m2": 0.112, "asymmetry": 0.43, "Vzz_axis": "at 63° to its shortest bond (to Se)", "isotope": "23Na", "quadrupole_coupling_size_MHz": 0.282, "highest_NQR_line_MHz": 0.146}, "La": {"Vzz_1e21_V_per_m2": 3.15, "asymmetry": 0.17, "isotope": "139La", "quadrupole_coupling_size_MHz": 15.7, "highest_NQR_line_MHz": 3.35}, "Ac": {"Vzz_1e21_V_per_m2": 8.86, "asymmetry": 0.3}, "Se1": {"Vzz_1e21_V_per_m2": -1.47, "asymmetry": 0.54}, "Se2": {"Vzz_1e21_V_per_m2": 1.4, "asymmetry": 0.31}}}, "structure": {"cell": {"a": 7.322, "b": 4.418, "c": 7.657, "beta": 110.42}, "sites": [["Na", "1a", 0, 0, 0], ["Na", "1f", 0, 0.5, 0.5], ["La", "1e", 0.5, 0.5, 0], ["Ac", "1g", 0.5, 0, 0.5], ["Se", "2m", 0.2565, 0, 0.7586], ["Se", "2n", 0.2524, 0.5, 0.2438]], "relaxed_in": "r²SCAN+rVV10", "starting_structure": "a calculated one from the Alexandria database"}, "ground_state": {"method": "r²SCAN+rVV10", "program": "dft", "energy_above_hull_meV_per_atom": 3, "magnetic_order": "none"}, "run_times": {"this_property": ["r²SCAN+rVV10 single point with electric field gradients (8 atoms, 168 k-points): 69 s on 4 vCPUs (Intel Xeon)."]}}